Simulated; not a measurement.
{"formula": "Sc2Mg", "space_group": "I4/mmm", "property": "magnetic ground state among collinear orders", "method": {"name": "r²SCAN", "program": "dft", "known_error": "On metals with no moment on V to Ni or in an f shell in our tests, it told rightly whether a magnet has a net moment or is an antiferromagnet in 4 of 7, gave moments to 7 of 18 that have no magnetic order, and made weak magnets' moments several times too large. Its competing phases and elements may have used any of our builds. Put on one zero, their energies agreed within 0.13 meV per atom in nine of ten, but about one magnetic run in fifty ended in another state."}, "notes": ["The moments are spins alone, and a site's is that within a sphere whose radius is about 0.4 of its atom's shortest bond.", "r²SCAN can give a metal moments that are too large, or that the real one lacks, and can choose the wrong order."], "caution": "Some of these results are doubtful; see the notes after them.", "structure": {"cell": {"a": 3.318, "c": 13.139}, "sites": [["Sc", "4e", 0, 0, 0.3334], ["Mg", "2a", 0, 0, 0]], "relaxed_in": "r²SCAN", "starting_structure": "a calculated one from the Alexandria database"}, "values": {"magnetic_order": "ferromagnetic", "kind_of_order_is_decided_in_this_method": true, "net_moment_μB_per_formula_unit": 1.13, "magnetisation_T": 0.18, "site_moments_μB": {"Sc": 0.38}, "spin_polarisation_at_fermi_level_percent": -25, "list_of_orders": [{"order": "parallel spins", "energy_meV_per_magnetic_atom": 0}, {"order": "spins opposed in none of the Sc–Sc pairs at 3.21 Å and all at 4.40 Å", "energy_meV_per_magnetic_atom": 18.3}, {"order": "spins opposed in half of the Sc–Sc pairs at 3.21 Å and none at 4.40 Å (0.2 μB on Sc)", "energy_meV_per_magnetic_atom": 26}, {"order": "spins opposed in 1/4 of the Sc–Sc pairs at 3.21 Å and none at 4.40 Å (0.2 μB on Sc)", "energy_meV_per_magnetic_atom": 28}]}, "ground_state": {"method": "r²SCAN", "program": "dft", "energy_above_hull_meV_per_atom": 0}, "notes_on_the_results": {"notes": ["By their coarse meshes of k-points, the list's energies can be several meV off.", "The polarisation is averaged over about 0.1 eV, and is negative since it favours the minority spin.", "This is the lowest state found from ten collinear starts. The list's distances and energies, per Sc, are from rougher runs with fewer k-points, on the structure relaxed from parallel spins. With the full k-points, and relaxed only where that promised a gain, the best other state lies 17.2 meV per Sc higher. The list leaves out further states, from +32 up."]}}